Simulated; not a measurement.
{"formula": "Cs2Pt(CN)4Br2", "space_group": "C2/c", "property": "orbital make-up of the electronic states", "method": {"name": "r²SCAN, with Löwdin's projections of the states", "program": "our DFT code", "known_error": "In our tests on 61 crystals, our DFT code and VASP agreed within 0.05 eV on a centre and 1 point on a share nine times in ten, but another choice of orbitals often changes a share by 10 to 60% of itself, and typically moves a centre by 0.1 eV, or by 0.3 for an early metal's d and 0.7 for a metal's p."}, "notes": ["Our DFT code projects the states on free atoms' orbitals, made orthogonal by Löwdin's method, and our own script averages over energy, so counts and shares are approximate.", "A shell's centre is the mean energy of the middle 80% of its filled states, over all its element's atoms, and its marks are the means around their 10% and 90% points. Its count includes its share of the bonds, so a formally empty shell has one too.", "What a shell has below the lowest energy that is counted, as in the 2s bands of N, O and F, is left out, so its count can be short.", "Energies are from the valence-band top, and states are counted down to −12 eV, or −17 for Cs 5p. A shell may have gaps between its marks, so its centre is a mean and needn't be a level. Weight in a distant band can pull a mark far out, and the centre too.", "The shares of the highest filled and the lowest empty state are means over any states that are degenerate with them. Those within 0.3 eV can differ, since a flatter band nearby can outweigh that state.", "The rest of the states lies in shells that aren't named, such as most elements' outer s, or in no orbital, as between the atoms. Most metals' empty p shells aren't projected on, so their neighbours' counts and shares take in part of that weight.", "The empty d shell of Cs isn't projected on, so the other atoms' shares take in part of that weight.", "These states are calculated without spin–orbit coupling, which would split Br 4p, Cs 5p and Pt 5d.", "The remaining notes are on the crystal's structure and ground state.", "In our tests on compounds of Rh, Ir, Pd, Pt or Au with oxygen or a halogen, the gap in r²SCAN was typically 30 to 50% narrower than HSE06's, which may itself be too wide.", "With spin–orbit coupling a gap in r²SCAN is usually too narrow, so it needn't be nearer the real one than the gap without."], "values": {"filled_shells": {"Cs 5p": {"electrons_per_atom": 6.0, "centre_eV": -6.03, "lower_mark_eV": -6.2, "upper_mark_eV": -5.4}, "Pt 5d": {"electrons_per_atom": 8.2, "centre_eV": -4.07, "lower_mark_eV": -7.8, "upper_mark_eV": -1.0}, "C 2p": {"electrons_per_atom": 2.6, "centre_eV": -3.0, "lower_mark_eV": -7.0, "upper_mark_eV": -1.2}, "N 2p": {"electrons_per_atom": 3.6, "centre_eV": -2.01, "lower_mark_eV": -3.8, "upper_mark_eV": -1.2}, "Br 4p": {"electrons_per_atom": 5.3, "centre_eV": -0.91, "lower_mark_eV": -3.8, "upper_mark_eV": -0.1}}, "shares_within_0.3_eV_of_the_valence_band_top_percent": {"Br 4p": 85, "Pt 5d": 11, "N 2p": 1, "C 2p": 1, "the rest": 2}, "shares_within_0.3_eV_of_the_conduction_band_bottom_percent": {"Br 4p": 51, "Pt 5d": 30, "C 2p": 4, "N 2p": 1, "the rest": 13}, "shares_of_the_highest_filled_state_percent": {"Br 4p": 85, "Pt 5d": 13, "N 2p": 1, "C 2p": 1, "the rest": 1}, "shares_of_the_lowest_empty_state_percent": {"Br 4p": 49, "Pt 5d": 31, "C 2p": 3, "the rest": 17}}, "structure": {"cell": {"a": 18.76, "b": 7.182, "c": 12.767, "beta": 132.6}, "sites": [["Cs", "8f", 0.1859, 0.4918, 0.0389], ["Pt", "4a", 0, 0, 0], ["C", "8f", 0.0643, 0.1699, 0.6673], ["C", "8f", 0.1182, 0.0196, 0.5274], ["N", "8f", 0.1046, 0.2676, 0.7649], ["N", "8f", 0.1875, 0.0363, 0.5458], ["Br", "8f", 0.0707, 0.2779, 0.1615]], "relaxed_in": "r²SCAN", "starting_structure": "a calculated one from the Open Quantum Materials Database"}, "ground_state": {"method": "r²SCAN", "program": "our DFT code", "energy_above_hull_meV_per_atom": 331, "magnetic_order": "none"}, "notes_on_the_results": {"notes": ["The highest energy at which Cs 5p holds most of the states is −5.89 eV, and the next band begins 0.65 eV above that."]}, "run_times": {"this_property": ["Our DFT code, r²SCAN single point with density of states (26 atoms, 4×4×4 k-mesh, 9×9×9 k-mesh for the density of states): 1.9 min on 16 vCPUs (AMD EPYC)."]}}